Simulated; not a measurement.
{"formula": "LaSc3Pt2", "space_group": "Pmc2_1", "property": "Bader charges", "method": {"name": "r²SCAN, with Bader's analysis of the density", "program": "our DFT code", "known_error": "In our tests on over 100 crystals, our DFT code's and VASP's mean charges of an element differed by 0.01 e in the median, and by about 0.3 e at most, in perchlorates, where our DFT code's match a calculation with all the electrons."}, "notes": ["Sites are numbered by element in the order of the structure's list, and are given only where an element's atoms differ by 0.05 e or more.", "A Bader charge is not an oxidation state: in a salt it's usually smaller, and in an alloy it also counts how the atoms share the space.", "Our own script averages the atoms' charges, and gives any maximum of the density on a bond between two like atoms of a non-metal or metalloid to those atoms.", "Electrons between the atoms, as in an electride, count as an atom's unless the density has a maximum there.", "The values leave out spin–orbit coupling."], "structure": {"cell": {"a": 4.559, "b": 8.616, "c": 6.847}, "sites": [["La", "2a", 0, 0.0723, 0], ["Sc", "2a", 0, 0.3439, 0.3645], ["Sc", "2b", 0.5, 0.1986, 0.6489], ["Sc", "2b", 0.5, 0.4297, 0.0245], ["Pt", "2a", 0, 0.3542, 0.7565], ["Pt", "2b", 0.5, 0.1715, 0.2661]], "relaxed_in": "r²SCAN", "starting_structure": "a calculated one from the Alexandria database"}, "values": {"mean_charges_e": {"La": 1.21, "Sc": 1.47, "Pt": -2.82}, "charges_of_unlike_sites_e": {"Sc1": 1.49, "Sc2": 1.42, "Sc3": 1.51, "Pt1": -2.96, "Pt2": -2.68}, "mean_basin_volumes_Å3": {"La": 23.5, "Sc": 12.5, "Pt": 36.7}}, "ground_state": {"method": "r²SCAN", "program": "our DFT code", "energy_above_hull_meV_per_atom": 24, "magnetic_order": "none"}, "run_times": {"this_property": ["Our DFT code, r²SCAN single point with Bader charges (12 atoms, 320 k-points): 86 s on 4 vCPUs (AMD EPYC)."]}}